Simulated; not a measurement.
{"formula": "Cr2NiPt9", "space_group": "P4/mmm", "property": "magnetic ground state among collinear orders", "method": {"name": "r²SCAN", "program": "dft", "known_error": "On metals of V to Ni other than oxides and halides in our tests, it told rightly whether a magnet has a net moment or is an antiferromagnet in 82 of 96, made strong magnets' net moments 14% too large on average, and gave moments to 13 of 22 that have no magnetic order. Its competing phases and elements may have used any of our builds. Put on one zero, their energies agreed within 0.13 meV per atom in nine of ten, but about one magnetic run in fifty ended in another state."}, "notes": ["The moments are spins alone, and a site's is that within a sphere whose radius is about 0.4 of its atom's shortest bond.", "The values with spin–orbit coupling rest on a further run, with no atom moved and the spins started along c. All the others leave it out.", "r²SCAN puts the magnetic metals Cr, Fe and Co too low in energy beside many of their compounds, so one that has been made can seem unstable, most of all where that element is among its competing phases.", "Plain r²SCAN's moments in the antiferromagnetic metals that we tested were about right where the measured ones are large, but 1 to 2 μB too high where those are about 2 μB or less. Plain r²SCAN also gives moments, small or large, to many metals that have no magnetic order."], "caution": "Some of these results are doubtful; see the notes after them.", "values": {"magnetic_order": "antiferromagnetic", "kind_of_order_is_decided_in_this_method": true, "net_moment_μB_per_formula_unit": 0.0, "site_moments_μB": {"Cr": [3.19, -3.19], "Ni": [1.05, -1.05]}, "with_spin_orbit": {"sizes_of_spin_moments_μB": {"Cr": 3.19, "Ni": 1.0}}, "without_it_on_the_same_k_points": {"sizes_of_spin_moments_μB": {"Cr": 3.21, "Ni": 1.04}}, "list_of_orders": [{"order": "the ground state's order (spins opposed in all of the Cr–Cr pairs at 3.88 Å, none of the Cr–Ni pairs at 3.89 Å and all of the Cr–Cr pairs at 3.90 Å)", "energy_meV_per_magnetic_atom": -33}, {"order": "spins opposed in all of the Cr–Cr pairs at 3.88 Å, none of the Cr–Ni pairs at 3.89 Å and none of the Cr–Cr pairs at 3.90 Å", "energy_meV_per_magnetic_atom": -7.9}, {"order": "parallel spins", "energy_meV_per_magnetic_atom": 0}, {"order": "Cr opposed to Ni (spins opposed in none of the Cr–Cr pairs at 3.88 Å, all of the Cr–Ni pairs at 3.89 Å and none of the Cr–Cr pairs at 3.90 Å)", "energy_meV_per_magnetic_atom": 2.2}]}, "structure": {"cell": {"a": 3.889, "c": 11.636}, "sites": [["Cr", "2g", 0, 0, 0.3304], ["Ni", "1a", 0, 0, 0], ["Pt", "1c", 0.5, 0.5, 0], ["Pt", "2e", 0, 0.5, 0.5], ["Pt", "2h", 0.5, 0.5, 0.3319], ["Pt", "4i", 0, 0.5, 0.1642]], "relaxed_in": "r²SCAN", "starting_structure": "a calculated one from the Alexandria database"}, "ground_state": {"method": "r²SCAN", "program": "dft", "energy_above_hull_meV_per_atom": 6}, "notes_on_the_results": {"notes": ["By their coarse meshes of k-points, the list's energies can be several meV off.", "Spins are parallel out to 3.84 Å, and opposed in all of the Cr–Cr pairs at 3.89 Å and in all of the Ni–Ni pairs at 3.89 Å.", "This is the lowest state found from 13 collinear starts. The list's distances and energies, per Cr or Ni atom, are from rougher runs with fewer k-points, on the structure relaxed from parallel spins. With the two compared states relaxed and with the full k-points, this state lies 30 meV per Cr or Ni atom below parallel spins. The list leaves out further states, from +7.4 up."]}}